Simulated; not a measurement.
{"formula": "AcCo4O8", "space_group": "C2/m", "property": "Bader charges", "method": {"name": "r²SCAN+U (U = 2.3 eV on Co), with Bader's analysis of the density", "program": "our DFT code", "known_error": "In our tests on over 100 crystals, our DFT code's and VASP's mean charges of an element differed by 0.01 e in the median, and by about 0.3 e at most, in perchlorates, where our DFT code's match a calculation with all the electrons."}, "notes": ["Sites are numbered by element in the order of the structure's list, and are given only where an element's atoms differ by 0.05 e or more.", "A Bader charge is not an oxidation state: in a salt it's usually smaller, and in an alloy it also counts how the atoms share the space.", "Our own script averages the atoms' charges, and gives any maximum of the density on a bond between two like atoms of a non-metal or metalloid to those atoms.", "The values leave out spin–orbit coupling.", "The remaining notes are on the crystal's structure and ground state.", "In our tests on oxides, the gap in r²SCAN with a U missed measured ones by 0.5 eV on average, and was about as often too wide as too narrow.", "r²SCAN+U can choose the wrong magnetic order, or give one to a crystal that really has none.", "With a U, an order of the d orbitals can distort a crystal far more than it really does."], "caution": "The crystal's structure or ground state is in some doubt; see the notes after the results.", "values": {"mean_charges_e": {"Co": 1.53, "Ac": 2.41, "O": -1.07}, "charges_of_unlike_sites_e": {"Co1": 1.64, "Co2": 1.55, "Co3": 1.47, "O1": -1.0, "O2": -1.12, "O3": -1.08}, "mean_basin_volumes_Å3": {"Co": 7.0, "Ac": 25.2, "O": 13.0}}, "structure": {"cell": {"a": 9.729, "b": 5.634, "c": 6.759, "beta": 119.94}, "sites": [["Co", "2a", 0, 0, 0], ["Co", "2b", 0, 0.5, 0], ["Co", "4e", 0.25, 0.25, 0], ["Ac", "2c", 0, 0, 0.5], ["O", "4i", 0.2208, 0, 0.1645], ["O", "4i", 0.2747, 0, 0.8298], ["O", "8j", 0.0233, 0.2478, 0.8299]], "relaxed_in": "r²SCAN+U (U = 2.3 eV on Co)", "starting_structure": "a guess, made by putting other elements into another crystal's structure, and relaxing or resizing it with learned potentials"}, "ground_state": {"method": "r²SCAN+U", "program": "our DFT code", "energy_above_hull_meV_per_atom": 36, "magnetic_order": "antiferromagnetic", "kind_of_order_is_decided_in_this_method": false}, "notes_on_the_results": {"notes": ["The remaining notes are on the crystal's structure and ground state.", "The crystal's relaxation began in space group R-3m with 13 atoms in the primitive cell, and didn't keep that symmetry.", "The magnetic order is undecided, since the lowest states are too close to rank with confidence."]}, "run_times": {"this_property": ["Our DFT code, r²SCAN+U single point with Bader charges (26 atoms, 144 k-points, spin-polarised): 2.1 min on 16 vCPUs (AMD EPYC)."]}}